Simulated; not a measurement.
{"formula": "CsRb3Th2Te6", "space_group": "C2/m", "property": "relaxed structure and formation energy", "method": {"name": "r²SCAN+rVV10", "program": "our DFT code"}, "notes": ["A learned potential took the relaxation's first steps, and DFT finished it. No distortion of lower symmetry was looked for, except any that an order of spins or orbitals brings, so the crystal may be unstable against one.", "The values with spin–orbit coupling rest on a further run, with no atom moved. All the others leave it out. In our tests on ThN and ThTe, the coupling raised the formation energy by 0.01 eV per atom in our DFT code, but by 0.06 and 0.03 in VASP.", "The hull is built from a list of measured and predicted phases of these elements, in the same method. Most of those were relaxed by a learned potential and then loosely by DFT, which in a few left the potential's cell as it was.", "In our tests the cohesive energies of Th to Cm missed by up to 1 eV per atom.", "A label such as Rb1 counts that element's sites, in the structure's order.", "The formation energy is relative to bcc Cs, bcc Rb, fcc Th and trigonal Te.", "Our list of phases has no other structure of this formula, so none was compared.", "Thorium has no stable isotope, so this crystal is radioactive.", "The gap in r²SCAN+rVV10 is typically 20 to 30% too narrow, by our tests.", "With spin–orbit coupling a gap in r²SCAN+rVV10 is usually too narrow, so it needn't be nearer the real one than the gap without."], "values": {"formation_energy_eV_per_atom": -1.419, "energy_above_hull_meV_per_atom": 43, "cohesive_energy_eV_per_atom": 4.0, "band_gap_eV": 1.5, "gap_is_direct": false, "least_direct_gap_eV": 1.52, "density_g_per_cm3": 5.24, "volume_Å3_per_atom": 42.73, "magnetic_order": "none", "formation_energy_with_spin_orbit_eV_per_atom": -1.416, "band_gap_with_spin_orbit_eV": 1.34, "least_direct_gap_with_spin_orbit_eV": 1.34, "dimensions_of_bonding": 3, "is_polar": false, "nearest_neighbours_Å": {"Th–Te": 2.97, "Rb–Te": 3.46, "Cs–Te": 3.63}, "neighbours": {"Cs": "6 Te (4 at 3.63 and 2 at 3.79 Å) [CsTe₆ octahedron, angles 75 to 105°]", "Rb1": "6 Te (4 at 3.46 and 2 at 3.75 Å) [RbTe₆ octahedron, angles 77 to 103°]", "Rb2": "6 Te (1 at 3.59, 1 at 3.77 and 4 at 3.87 Å) [RbTe₆ octahedron, angles 74 to 103°]", "Th": "6 Te at 2.97 to 3.25 Å [ThTe₆ octahedron, angles 83 to 96°]", "Te1": "2 Th at 3.17 Å (96° apart), 3 Rb (1 at 3.59 and 2 at 3.87 Å) and 1 Cs at 3.79 Å", "Te2": "3 Th (2 at 3.24 and 1 at 3.25 Å) and 3 Rb (1 at 3.75 and 2 at 3.87 Å)", "Te3": "1 Th at 2.97 Å, 3 Rb (2 at 3.46 and 1 at 3.77 Å) and 2 Cs at 3.63 Å"}, "lowest_mixture_of_other_formulas": [{"formula": "Rb2ThTe3", "space_group": "C2/m", "share_of_atoms": 0.75, "formation_energy_eV_per_atom": -1.46, "structure_is_by_analogy": true}, {"formula": "Cs2ThTe3", "space_group": "C2/m", "share_of_atoms": 0.25, "formation_energy_eV_per_atom": -1.466, "structure_is_from": "Alexandria"}], "energy_above_that_mixture_meV_per_atom": 43}, "structure": {"cell": {"a": 21.647, "b": 4.71, "c": 10.373, "beta": 104.12}, "sites": [["Cs", "2a", 0, 0, 0], ["Rb", "2c", 0, 0, 0.5], ["Rb", "4i", 0.3477, 0, 0.1652], ["Th", "4i", 0.3318, 0, 0.6627], ["Te", "4i", 0.1791, 0, 0.14], ["Te", "4i", 0.1776, 0, 0.5557], ["Te", "4i", 0.4731, 0, 0.725]], "relaxed_in": "r²SCAN+rVV10", "before_relaxation": {"source": "a calculated one from the Alexandria database", "space_group": "C2/m", "cell": {"a": 21.985, "b": 4.753, "c": 10.57, "beta": 104.77}, "sites": [["Cs", "2a", 0, 0, 0], ["Rb", "2c", 0, 0, 0.5], ["Rb", "4i", 0.346, 0, 0.1662], ["Th", "4i", 0.3318, 0, 0.6618], ["Te", "4i", 0.1786, 0, 0.145], ["Te", "4i", 0.179, 0, 0.5522], ["Te", "4i", 0.4722, 0, 0.7245]]}}, "notes_on_the_results": {"notes": ["Through its 6 Te, Th shares edges with 4 Th. That count leaves out Cs and Rb.", "No moments survive from a start with parallel spins.", "The band gap is indirect, from Γ to the zone-boundary point k = (1, 0, 0). At their nearest, the two edges' k-points lie 0.30 Å⁻¹ apart. The least direct gap lies at Γ. Here k is in the reciprocal axes of the conventional cell."], "on_the_method": {"known_error": "On compounds with a large volume per atom in our tests, it missed measured formation enthalpies by 0.06 eV per atom and volumes by 1.7% on average. Its competing phases and elements may have used any of our builds. Put on one zero, their energies agreed within 0.13 meV per atom in nine of ten, but about one magnetic run in fifty ended in another state."}}, "run_times": {"relaxation_and_ground_state": ["The learned potential PET-MAD, first guess at the structure, which DFT may not use (12 atoms): 11 s on 4 vCPUs (Intel Xeon).", "Our DFT code, r²SCAN+rVV10 single point, 2 runs (12 atoms): 6 s (15 k-points) and 14 s (24 k-points, spin-polarised) on 4 vCPUs (AMD EPYC).", "Our DFT code, r²SCAN+rVV10 relaxation, 2 runs (12 atoms): 8 s (96 k-points, 2 steps) and 9 s (24 k-points, 7 steps) on 16 vCPUs (AMD EPYC).", "Our DFT code, r²SCAN+rVV10 single point with band energies, 2 runs (12 atoms, 24 k-points): 16 s (bands at 61 k-points) and 28 s (bands at 21 k-points) on 16 vCPUs (Intel Xeon).", "Our DFT code, r²SCAN+rVV10+SOC single point with band energies, 2 runs (12 atoms, 15 k-points): 8 s (bands at 9 k-points) and 12 s (with a search for the band edges over many further k-points) on 16 vCPUs (AMD EPYC).", "Together these used 24 vCPU-minutes."]}}